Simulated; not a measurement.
{"formula": "ScAlTe3", "space_group": "Ama2", "property": "Pockels effect", "method": {"name": "r²SCAN perturbation theory for χ⁽²⁾, the Raman tensors and the Born charges, and r²SCAN+rVV10 finite displacements for the vibrations at Γ, in a clamped cell at 0 K and at low optical frequency", "program": "The DFT code, with our own scripts for combining those by Veithen, Gonze and Ghosez's formula", "known_error": "In our tests on three crystals whose gaps in r²SCAN are under 1.5 eV, CdSe's r was 0.9 times the measured one, GaAs's 1.4 times, and CuCl's had the wrong sign."}, "notes": ["r is in Voigt's notation, with x, y and z along a, b and c. Symmetry gives the entries that aren't listed, and all change sign in the inverted crystal.", "Each largest value is over all polarisations of the light and directions of the field. The field's sense, which isn't given, is the one that makes r positive, and its parts' signs follow that.", "A field E changes the refractive index n by −n³rE/2.", "The values leave out spin–orbit coupling.", "The remaining notes are on the crystal's structure and ground state.", "Without spin–orbit coupling, a narrow gap in r²SCAN+rVV10 of a compound of Sb, Te, Hg or Tl can be too wide as well as too narrow.", "With spin–orbit coupling a gap in r²SCAN+rVV10 is usually too narrow, so it needn't be nearer the real one than the gap without."], "caution": "The crystal's structure or ground state is in some doubt; see the notes after the results.", "values": {"largest_r_pm_per_V": 2.58, "largest_n3r_pm_per_V": 66.8, "largest_n3r_over_the_permittivity_along_the_field_pm_per_V": 4.8, "of_the_largest_r": {"light_polarised": "along c", "field": "along c", "electrons_part_pm_per_V": 1.58, "ions_part_pm_per_V": 1.0, "clamped_permittivity_along_the_field": 13.9, "vibrations_that_give_most": [{"frequency_cm-1": 132, "part_pm_per_V": 0.73, "kinetic_energy": "92% on Te"}, {"frequency_cm-1": 342, "part_pm_per_V": -0.51, "kinetic_energy": "88% on Al"}, {"frequency_cm-1": 114, "part_pm_per_V": 0.3, "kinetic_energy": "86% on Te"}]}, "r_pm_per_V": {"r33": 2.58, "r23": -1.13, "r51": -0.87, "r42": -0.25, "r13": -0.04}, "electrons_parts_pm_per_V": {"r33": 1.58, "r23": 0.01, "r51": -0.93, "r42": 0.01, "r13": -0.92}, "ions_parts_pm_per_V": {"r33": 1.0, "r23": -1.14, "r51": 0.05, "r42": -0.25, "r13": 0.88}, "refractive_indices_for_light_polarised": {"along a": 2.963, "along b": 2.38, "along c": 2.959}}, "structure": {"cell": {"a": 4.152, "b": 23.335, "c": 6.892}, "sites": [["Sc", "4b", 0.25, 0.1709, 0], ["Al", "4b", 0.25, 0.3725, 0.0813], ["Te", "4b", 0.25, 0.0732, 0.7312], ["Te", "4b", 0.25, 0.2722, 0.2595], ["Te", "4b", 0.25, 0.3878, 0.7106]], "relaxed_in": "r²SCAN+rVV10", "starting_structure": "a calculated one from the Alexandria database"}, "ground_state": {"method": "r²SCAN+rVV10", "program": "dft", "energy_above_hull_meV_per_atom": 18, "magnetic_order": "none"}, "notes_on_the_results": {"notes": ["The electrons' response keeps r²SCAN's own gap, which is about 1.0 eV on its k-mesh, though a mesh can miss the band edges. The cell is clamped, as above its acoustic resonances, so the part that a piezoelectric strain adds is left out.", "The product n³r is largest for about the same light and field as r.", "The ratio of n³r to the clamped permittivity along the field is largest for about the same light and field as r.", "The remaining notes are on the crystal's structure and ground state.", "In a separate calculation of its elastic constants at 0 K, a strain lowered the structure's energy, so it came out mechanically unstable. These values are for it undistorted."]}, "run_times": {"this_property": ["r²SCAN DFPT Raman tensors and χ⁽²⁾ with their ground state (10 atoms, 36 k-points, 1,125-point k-mesh for the density and further k-points of its own for the field's response): 21 min on 16 vCPUs (Intel Xeon).", "r²SCAN+rVV10 finite-difference Γ-point phonons with their ground state (10 atoms, 80 k-points): 2.7 min on 16 vCPUs (Intel Xeon).", "r²SCAN DFPT permittivity and Born charges with their ground state (10 atoms, 80 k-points, 308-point k-mesh for the density and further k-points of its own for the field's response): 2.1 min on 16 vCPUs (AMD EPYC).", "Together these used 6.9 vCPU-hours."]}}